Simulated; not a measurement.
{"formula": "NiGa2Cl8", "space_group": "C2/c", "property": "orbital make-up of the electronic states", "method": {"name": "r²SCAN+U+rVV10 (U = 2.4 eV on Ni), with Löwdin's projections of the states", "program": "our DFT code", "known_error": "In our tests on eleven compounds of Cr to Ni, VASP's U, which acts on other orbitals than our DFT code's, gave the d states 1 to 9 points more of the valence edge, in one made the lowest empty state another band's, and moved the d states' centre up by up to 0.4 eV and the anion's p down by up to 0.6 in the five where those were compared, while another choice of orbitals often changes a share by 10 to 60% of itself."}, "notes": ["Our DFT code projects the states on free atoms' orbitals, made orthogonal by Löwdin's method, and our own script averages over energy, so counts and shares are approximate.", "A shell's centre is the mean energy of the middle 80% of its filled states, over all its element's atoms, and its marks are the means around their 10% and 90% points. Its count includes its share of the bonds, so a formally empty shell has one too.", "Energies are from the valence-band top, and states are counted down to −12 eV, or −17 for Ga 4s, Ga 4p and Cl 3p. A shell may have gaps between its marks, so its centre is a mean and needn't be a level. Weight in a distant band can pull a mark far out, and the centre too.", "The U lowers the filled states of the shell that it acts on and raises the empty ones, so these figures depend on its size.", "The shares of the highest filled and the lowest empty state are means over any states that are degenerate with them. Those within 0.3 eV can differ, since a flatter band nearby can outweigh that state.", "The rest of the states lies in shells that aren't named, such as most elements' outer s, or in no orbital, as between the atoms. Most metals' empty p shells aren't projected on, so their neighbours' counts and shares take in part of that weight.", "The remaining notes are on the crystal's structure and ground state.", "In our tests on five chlorides and bromides, the gap in r²SCAN with a U was up to 1.5 eV too narrow.", "r²SCAN+U+rVV10 can choose the wrong magnetic order, or give one to a crystal that really has none."], "caution": "The crystal's structure or ground state is in some doubt; see the notes after the results.", "values": {"filled_shells": {"Ni 3d": {"electrons_per_atom": 8.3, "centre_eV": -3.02, "lower_mark_eV": -4.9, "upper_mark_eV": -1.2}, "Ga 4s": {"electrons_per_atom": 0.9, "centre_eV": -7.77, "lower_mark_eV": -14.8, "upper_mark_eV": -4.5}, "Ga 4p": {"electrons_per_atom": 1.5, "centre_eV": null, "lower_mark_eV": null, "upper_mark_eV": -1.8}, "Cl 3p": {"electrons_per_atom": 5.4, "centre_eV": -1.64, "lower_mark_eV": -4.1, "upper_mark_eV": -0.3}}, "shares_within_0.3_eV_of_the_valence_band_top_percent": {"Cl 3p": 95, "Ni 3d": 3, "the rest": 1}, "shares_within_0.3_eV_of_the_conduction_band_bottom_percent": {"Ni 3d": 81, "Cl 3p": 16, "Ga 4p": 1, "the rest": 2}, "shares_of_the_highest_filled_state_percent": {"Cl 3p": 93, "Ni 3d": 6, "the rest": 1}, "shares_of_the_lowest_empty_state_percent": {"Ni 3d": 82, "Cl 3p": 14, "Ga 4p": 1, "the rest": 2}}, "structure": {"cell": {"a": 16.853, "b": 7.423, "c": 11.56, "beta": 131.81}, "sites": [["Ni", "4e", 0, -0.0078, 0.25], ["Ga", "8f", 0.0881, 0.2533, 0.5358], ["Cl", "8f", 0.0735, 0.223, 0.1963], ["Cl", "8f", 0.0866, 0.248, 0.725], ["Cl", "8f", 0.1557, 0.0057, 0.5227], ["Cl", "8f", 0.1654, 0.4938, 0.5565]], "relaxed_in": "r²SCAN+U+rVV10 (U = 2.4 eV on Ni)", "starting_structure": "a calculated one from the Materials Project"}, "ground_state": {"method": "r²SCAN+U+rVV10", "program": "our DFT code", "energy_above_hull_meV_per_atom": 0, "magnetic_order": "antiferromagnetic", "kind_of_order_is_decided_in_this_method": false}, "notes_on_the_results": {"notes": ["Part of Ga 4p lies far down, among the s bands, which pull its lower mark down to −14.8 eV, and can pull its centre too, which comes out at −7.13 eV, so neither is given as a value.", "The remaining notes are on the crystal's structure and ground state.", "The magnetic order is undecided, since the lowest states are too close to rank with confidence."]}, "run_times": {"this_property": ["Our DFT code, r²SCAN+U+rVV10 single point with density of states (22 atoms, 4×4×4 k-mesh, 9×9×9 k-mesh for the density of states, spin-polarised): 6.9 min on 16 vCPUs (AMD EPYC)."]}}